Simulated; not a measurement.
{"formula": "Ti2Pt9Ge", "space_group": "P4/mmm", "property": "electric field gradients and quadrupole couplings", "method": {"name": "r²SCAN", "program": "dft", "known_error": "These runs use's own PAW data, which differ from the ground state's."}, "notes": ["The gradients are for atoms at rest. Vzz is the tensor's principal value of largest size. A coupling is the size of eQVzz/h, for the isotope's tabulated quadrupole moment Q (Stone, IAEA, INDC(NDS)-0833, 2021). A site's number counts its element's sites in the structure's order.", "Spin–orbit coupling is left out, which can move the gradients at and beside Pt. In our tests it moved some heavy elements' by next to nothing, and Bi's in Bi₂Se₃ by over half."], "caution": "Some of these results are doubtful; see the notes after them.", "values": {"sites": {"Ti": {"Vzz_1e21_V_per_m2": 0.14, "asymmetry": 0.0, "isotope": "49Ti", "quadrupole_coupling_size_MHz": 0.817, "highest_NQR_line_MHz": 0.175}, "Pt1": {"Vzz_1e21_V_per_m2": -20.5, "asymmetry": 0.0, "Vzz_axis": "along c"}, "Pt2": {"Vzz_1e21_V_per_m2": -8.47, "asymmetry": 0.26, "Vzz_axis": "at right angles to c"}, "Pt3": {"Vzz_1e21_V_per_m2": -8.66, "asymmetry": 0.0, "Vzz_axis": "along c"}, "Pt4": {"Vzz_1e21_V_per_m2": -15.6, "asymmetry": 0.2, "Vzz_axis": "at right angles to c"}, "Ge": {"Vzz_1e21_V_per_m2": 1.61, "asymmetry": 0.0, "isotope": "73Ge", "quadrupole_coupling_size_MHz": 7.64, "highest_NQR_line_MHz": 1.27}}}, "structure": {"cell": {"a": 3.92, "c": 11.813}, "sites": [["Ti", "2g", 0, 0, 0.3332], ["Pt", "1c", 0.5, 0.5, 0], ["Pt", "2e", 0, 0.5, 0.5], ["Pt", "2h", 0.5, 0.5, 0.3348], ["Pt", "4i", 0, 0.5, 0.1717], ["Ge", "1a", 0, 0, 0]], "relaxed_in": "r²SCAN", "starting_structure": "a guess, made by putting other elements into a known structure and scaling its cell"}, "ground_state": {"method": "r²SCAN", "program": "dft", "energy_above_hull_meV_per_atom": 44, "magnetic_order": "none"}, "notes_on_the_results": {"notes": ["By Löwdin's projections in the DFT code, Pt1's d orbitals hold 9.03 electrons, and dxy + dx²−y² − (dxz + dyz)/2 − dz² is 0.00, with z along the axis of Vzz; Pt3's d orbitals hold 8.96 electrons, and dxy + dx²−y² − (dxz + dyz)/2 − dz² is −0.01, with z along the axis of Vzz; Pt4's d orbitals hold 8.99 electrons, and dxy + dx²−y² − (dxz + dyz)/2 − dz² is −0.01, with z along the axis of Vzz. These counts move charge from anions to cations, so they compare only between sites with like neighbours, and to about 0.03 electron. A positive imbalance makes Vzz more positive, but uneven p orbitals, which aren't counted, often outweigh it.", "The gradient at Pt1, Pt2, Pt3 and Pt4 is what is left of large parts that cancel.", "At Ti and Ge, a coarser mesh of k-points may change the gradient by up to a quarter, or by 0.04 × 10²¹ V/m² where it is small.", "We haven't compared a gradient at Pt1, Pt2, Pt3 and Pt4 with measurement, so the known error doesn't cover it."]}, "run_times": {"this_property": ["r²SCAN single point with electric field gradients (12 atoms, 1,014 k-points): 3.0 min on 4 vCPUs (Intel Xeon).", "r²SCAN single point with electric field gradients on a coarser k-mesh as a check (12 atoms, 486 k-points): 1.7 min on 4 vCPUs (Intel Xeon).", "r²SCAN single point (12 atoms, 486 k-points): 51 s on 4 vCPUs (Intel Xeon).", "Together these used 22 vCPU-minutes."]}}